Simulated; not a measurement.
{"formula": "Co3B", "space_group": "Pnma", "property": "dilute substitutional solute", "of": {"solute": "Si"}, "method": {"name": "r²SCAN supercell, relaxed in a fixed cell and corrected for its strain", "program": "dft", "known_error": "In pure non-magnetic metals, plain r²SCAN missed 22 measured heats of solution by 0.13 eV on average and up to 0.5, 32 changes of volume by 0.6 Å³ and up to 3.8, with transition metals' the worst, and 18 bindings with a vacancy by 0.07 eV and up to 0.2, and all three heats at saturation were 0.3 to 0.7 eV too high; no compound was checked; no magnet was checked in this functional."}, "notes": ["One atom of Si took the place of one of Co or B in a ferromagnetic supercell of 96 atoms that repeats every 9.4 Å, and the atoms were relaxed in the fixed cell. Each of three unlike sites was calculated.", "An element's sites are numbered in the order in which the structure lists them.", "The remaining notes are on the crystal's structure and ground state.", "r²SCAN puts the magnetic metals Cr, Fe and Co too low in energy beside many of their compounds, so one that has been made can seem unstable, most of all where that element is among its competing phases.", "r²SCAN can give a metal moments that are too large, or that the real one lacks, and can choose the wrong order."], "structure": {"cell": {"a": 5.11, "b": 6.571, "c": 4.403}, "sites": [["Co", "4c", 0.0229, 0.25, 0.1345], ["Co", "8d", 0.1837, 0.0594, 0.6507], ["B", "4c", 0.3801, 0.25, 0.9392]], "relaxed_in": "r²SCAN", "starting_structure": "a measured one from the Crystallography Open Database"}, "values": {"replaces": "Co", "site": ["Co", "8d", 0.1837, 0.0594, 0.6507], "heat_of_solution_from_its_element_eV": -0.11, "chemical_potential_of_the_replaced_atom_for_that_heat_from_its_element_eV": 0.0, "heat_of_solution_at_saturation_eV": 0.87, "change_of_volume_Å3_per_solute_atom": -0.4}, "ground_state": {"method": "r²SCAN", "program": "dft", "energy_above_hull_meV_per_atom": 36, "magnetic_order": "ferromagnetic"}, "notes_on_the_results": {"notes": ["Its heat of solution on Co2 is −0.11 eV, counted from Si (space group Fd-3m), so dissolving it gives off heat. By these energies the host lies above a mixture of other phases, and so can't grow in equilibrium. The conditions that those would set stand in for its growth, with a chemical potential, counted from the element at 0 K, of 0.00 eV for Co. The heat would be −0.10 eV on Co1 and 0.14 eV on B. At saturation the heat on Co2 is 0.87 eV, with chemical potentials, counted from the elements at 0 K, of −0.99 eV for Si and 0.00 eV for Co, in equilibrium with elemental Co, solid CoB from the Materials Project and solid Co₁₉Si₈B₄ from the Materials Project. The higher the heat at saturation, the less dissolves. The host lies 36 meV per atom above its competing phases of other formulas, and is taken as level with them for the chemical potentials, which is a convention: setting them by the host and some of those phases could move a heat by many times that much.", "With the Si on Co2, relaxing moves the nearest atoms: 3 B by 0.08 Å outwards on average; 3 Co by 0.05 Å inwards on average. The Si ends 0.10 Å off the site, and as nearest neighbours has 3 B at 2.14 to 2.30 Å and 7 Co at 2.34 to 2.50 Å. By the cell's stress and the host's bulk modulus, each atom of Si would shrink the crystal by 0.4 Å³, or 5% of a mean atom's volume. The solute is set against the supercell relaxed without it, which lies 0.03 eV under the undistorted crystal. The Si has next to no moment. It changes the crystal's net moment by −3.14 μB.", "On Co1 the Si would change the volume by −0.1 Å³, and has 2 B at 2.11 to 2.14 Å and 5 Co at 2.39 to 2.53 Å. On B it would change the volume by +7.8 Å³, and has 9 Co at 2.18 to 2.54 Å.", "No site between the atoms was calculated. Each cell was relaxed again after the Si had been pushed 0.3 Å off its place, so that no symmetry could hold it. That gained no more than 0.02 eV. A lower form may still have been missed. Zero-point motion and the entropy of vibrations are left out."]}, "run_times": {"this_property": ["Choice of a supercell: 1 s on 16 vCPUs (AMD EPYC).", "r²SCAN single point (16 atoms, 1,080 k-points, spin-polarised): 63 s on 16 vCPUs (AMD EPYC).", "r²SCAN single point, 2 runs (16 atoms, 1,080 k-points, spin-polarised): 40 to 55 s each on 16 vCPUs (AMD EPYC).", "r²SCAN single point, 6 runs (96 atoms, 180 k-points, spin-polarised): 11 to 18 min each on 32 vCPUs, summing to 82 min.", "r²SCAN relaxation in a fixed cell, 9 runs (96 atoms, 18 k-points, spin-polarised): from 4.4 min (4 steps) to 11 min (11 steps) on 16 vCPUs (AMD EPYC), summing to 62 min.", "Together these used 61 vCPU-hours.", "Its runs, timed or not, include those on the perfect crystal, but not any shared ones behind its elements' energies and its competing phases."]}}